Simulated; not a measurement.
{"material": "amorphous SiO₂/largely crystalline HfO₂ with an oxide layer of 75% Lu and 25% V", "family": "dipole layers between amorphous silica and largely crystalline hafnia", "design": {"dopant": "Lu", "codopant": "V", "share": 25}, "added_cations_1e14_per_cm2": {"Lu": 5.44, "V": 1.81}, "method": "Learned potentials made this structure. NEP89 quenched the two films, and PET-MAD relaxed them, and then, with every mass set to 25 u, melted the middle of the stack at 5000 K, held it at 3200 K for 4.5 ps, cooled it to 1400 K in 9 ps and then to 100 K, and relaxed it. r²SCAN at 500 eV (PAW, Γ point, dipole correction) then relaxed it for up to 12 steps, towards 0.12 eV/Å. Atoms tagged 0 stayed where the potentials put them, and those tagged 2 moved as one body. The undoped stacks' and crystalline oxides' values were calculated beforehand in the DFT code, with the same PAW files. A threshold shift is the vacuum step of a blank, which is the same stack with a layer of HfO₂, less this stack's.", "check_against_measurements": "This method missed its check: for six elements, differences between mean shifts were 0.32 V off, where 0.25 was allowed and predicting no change gives 0.44. That supports a large change's direction, and not its size. The other quantities are unchecked. No measured shift was compared for Lu. No measured shift was compared for V.", "limits": "There is no silicon channel, gate metal or fixed charge, and the layer was put at the interface by hand. The potentials have no explicit long-range electrostatics. PET-MAD's energies favour large dipoles more than r²SCAN's do, so it probably exaggerates differences between layers. The slab's free faces can set its gap. The melt's height is fixed by an assumed volume for each oxide, which the added thickness mostly repeats.", "note": "This is one small glass. Its step scatters from glass to glass by 0.6 to 1.2 V, depending on the layer, so only the mean of many is a prediction. A state's shares are as the DFT code divides it among the atoms, and another division would give other shares.", "zero_of_the_shifts": "The blank only adds HfO₂ to HfO₂, which should shift nothing, yet its vacuum step lies 0.26 ± 0.05 V from that of the stack with no layer, for an unknown cause. So the zero of these shifts is unsure by about that much, and those from the blank were mostly more negative than the measured ones. This layer's mean shift is negative from the blank and positive from the stack with no layer, so the calculation doesn't show which way it moves a threshold.", "threshold_shift_of_all_cells_V": {"mean": -0.107, "standard_error": 0.081, "cells": 127, "mean_from_the_stack_with_no_layer": 0.166}, "r2SCAN": {"vacuum_step_hafnia_less_silica_eV": -0.956, "slab_gap_eV": 2.034, "highest_filled_state_shares": {"Si": 0.0, "O": 0.9, "Hf": 0.02, "Lu": 0.07, "V": 0.0}, "lowest_empty_state_shares": {"Si": 0.01, "O": 0.25, "Hf": 0.0, "Lu": 0.02, "V": 0.72}, "threshold_shift_V": -1.446, "largest_force_left_eV_per_angstrom": 0.1, "dopants": {"Lu": {"effective_coordination_number": 5.23, "oxygen_bond_angstrom": 2.216, "share_of_its_oxygens_on_Si": 0.5, "share_of_its_oxygens_on_Hf": 0.38}, "V": {"effective_coordination_number": 3.99, "oxygen_bond_angstrom": 1.747, "share_of_its_oxygens_on_Si": 0.25, "share_of_its_oxygens_on_Hf": 0.25}}, "Si_O_Si_bridges": 41, "oxygens_on_one_Si": 13, "O_O_bonds": 0}, "structure_from_the_learned_potentials": {"cell_angstrom": [10.5, 10.5, 29.0], "elements": "Si O O O O O Si Si Si O O Si O O O O Si O Si O O Si Si O O O Si O O Si O O Si Si O Si O Si O O Si Si Si O O O O O Si O O O O O O O O O Si O O O Si O Si O Si O O O Si O Hf Hf Hf O O O O O O O O O O O O Hf Hf Hf O O Hf Hf Hf O Hf Hf O Hf Hf O O O O O Hf O O O Hf Hf O Hf O O O Hf O Hf O O O O O O O O Hf O O O O O O Hf Hf Hf O Hf O O O O Lu O O O O O O O V O Lu Lu O O O Lu O V Lu O O Lu", "tags": "1110001011101001010110000001010001111000110010010101001010110110100101012222112221122111111211222121212111221111211122122111122222122121222111221111111111111111111111", "positions_angstrom": [[9.937, 6.796, 10.733], [9.048, 5.748, 9.821], [3.889, 10.285, 9.22], [1.648, 9.165, 5.566], [3.771, 7.743, 5.188], [7.476, 1.032, 5.829], [0.557, 3.172, 13.331], [8.667, 5.42, 8.242], [3.873, 5.1, 15.938], [1.757, 10.207, 10.95], [5.995, 3.089, 11.22], [5.131, 8.196, 5.975], [7.84, 4.249, 15.241], [7.151, 5.95, 8.122], [3.136, 3.356, 7.131], [4.332, 5.576, 14.416], [9.757, 3.975, 6.22], [9.069, 7.309, 12.026], [4.71, 3.02, 7.103], [3.717, 1.705, 10.866], [1.726, 4.229, 9.386], [0.182, 9.459, 6.182], [2.316, 7.725, 5.884], [6.136, 0.165, 7.851], [9.752, 8.157, 5.845], [8.655, 4.036, 7.408], [6.038, 0.501, 6.292], [4.076, 9.57, 11.687], [9.465, 2.635, 5.415], [1.492, 4.54, 10.989], [4.958, 1.707, 6.165], [1.26, 6.576, 5.465], [10.224, 6.617, 6.03], [4.648, 8.18, 11.02], [1.782, 2.076, 13.491], [5.162, 2.16, 10.15], [10.035, 9.75, 12.422], [5.891, 5.716, 7.133], [1.317, 1.88, 8.433], [0.708, 3.971, 6.937], [5.542, 10.098, 9.23], [6.371, 2.412, 12.645], [0.189, 0.71, 8.592], [9.818, 6.382, 7.601], [2.526, 7.319, 13.664], [0.458, 9.828, 7.758], [9.933, 0.17, 5.466], [4.825, 8.22, 14.715], [9.016, 1.282, 6.182], [0.378, 3.535, 11.751], [6.062, 6.858, 5.959], [10.092, 0.403, 10.043], [9.345, 1.273, 7.803], [4.539, 5.926, 8.025], [3.632, 7.533, 9.898], [2.402, 7.455, 7.494], [10.453, 8.274, 10.203], [9.585, 5.311, 5.292], [3.284, 0.109, 10.714], [2.869, 4.457, 11.77], [4.741, 8.423, 7.546], [4.859, 7.173, 12.258], [0.199, 9.708, 10.942], [5.104, 2.772, 8.648], [4.117, 7.166, 13.757], [5.697, 9.625, 5.469], [1.774, 3.389, 8.002], [0.792, 6.009, 11.122], [5.662, 4.224, 6.534], [3.146, 3.653, 15.722], [3.788, 7.325, 8.301], [5.894, 8.713, 10.045], [4.488, 4.571, 23.372], [7.988, 9.824, 23.39], [6.238, 1.907, 22.275], [7.988, 0.792, 21.998], [9.685, 0.905, 16.257], [8.082, 7.44, 18.299], [6.239, 8.529, 23.759], [4.489, 3.318, 21.787], [7.992, 8.573, 21.805], [7.954, 2.236, 17.998], [4.932, 5.04, 17.118], [6.236, 5.718, 23.805], [6.234, 0.472, 23.811], [2.686, 7.476, 20.172], [6.296, 2.155, 20.085], [2.643, 6.314, 18.507], [4.613, 8.786, 19.586], [6.33, 6.191, 18.286], [6.268, 7.384, 20.089], [4.488, 0.791, 21.99], [9.733, 6.158, 18.576], [0.994, 3.488, 19.715], [4.487, 9.825, 23.387], [0.987, 0.792, 21.991], [0.988, 4.572, 23.378], [7.938, 3.54, 19.567], [4.49, 8.571, 21.804], [6.275, 0.795, 18.21], [7.986, 4.571, 23.376], [10.015, 5.68, 16.423], [2.738, 0.475, 23.808], [8.016, 10.119, 18.105], [6.236, 9.993, 19.931], [2.922, 9.909, 19.407], [2.739, 7.161, 22.284], [9.734, 3.279, 23.751], [9.777, 2.17, 20.003], [1.047, 2.38, 17.95], [4.496, 3.275, 19.686], [0.991, 8.902, 19.679], [9.741, 8.531, 23.761], [7.992, 8.847, 19.734], [9.684, 4.669, 19.949], [9.067, 6.617, 14.341], [7.988, 6.046, 21.992], [9.737, 1.91, 22.279], [3.008, 4.664, 19.603], [9.739, 7.162, 22.286], [2.74, 5.72, 23.805], [0.943, 7.475, 18.223], [9.713, 9.956, 19.967], [9.794, 7.435, 20.194], [2.646, 2.167, 20.115], [2.739, 3.28, 23.743], [0.983, 3.319, 21.793], [9.739, 0.474, 23.812], [2.738, 1.908, 22.274], [7.987, 3.319, 21.79], [0.994, 4.925, 18.25], [9.738, 5.72, 23.805], [0.989, 6.044, 21.991], [4.456, 7.21, 18.267], [0.988, 8.57, 21.804], [9.633, 0.826, 18.329], [0.988, 9.826, 23.386], [6.238, 7.162, 22.284], [6.237, 3.277, 23.744], [2.568, 0.902, 17.969], [6.085, 4.629, 19.582], [6.996, 6.775, 16.164], [4.489, 6.044, 21.987], [2.738, 8.532, 23.758], [0.929, 6.685, 14.788], [4.449, 1.904, 18.174], [6.054, 0.802, 10.227], [0.847, 10.266, 18.152], [7.844, 9.053, 14.104], [2.505, 5.992, 16.342], [6.556, 0.702, 16.12], [0.022, 8.694, 14.62], [8.334, 5.775, 15.667], [5.163, 9.623, 17.697], [0.685, 0.47, 14.825], [3.402, 3.483, 13.513], [2.312, 0.673, 16.067], [1.024, 4.549, 14.162], [7.716, 1.875, 13.16], [1.07, 3.896, 16.345], [5.182, 2.457, 13.646], [9.208, 8.423, 13.463], [6.259, 9.066, 15.875], [8.044, 4.971, 18.008], [10.017, 2.474, 14.343], [8.045, 2.018, 15.373]]}, "structure_after_r2SCAN": {"cell_angstrom": [10.5, 10.5, 29.0], "elements": "Si O O O O O Si Si Si O O Si O O O O Si O Si O O Si Si O O O Si O O Si O O Si Si O Si O Si O O Si Si Si O O O O O Si O O O O O O O O O Si O O O Si O Si O Si O O O Si O Hf Hf Hf O O O O O O O O O O O O Hf Hf Hf O O Hf Hf Hf O Hf Hf O Hf Hf O O O O O Hf O O O Hf Hf O Hf O O O Hf O Hf O O O O O O O O Hf O O O O O O Hf Hf Hf O Hf O O O O Lu O O O O O O O V O Lu Lu O O O Lu O V Lu O O Lu", "tags": "1110001011101001010110000001010001111000110010010101001010110110100101012222112221122111111211222121212111221111211122122111122222122121222111221111111111111111111111", "positions_angstrom": [[10.047, 6.74, 10.667], [9.128, 5.687, 9.797], [4.007, 10.326, 9.268], [1.648, 9.165, 5.566], [3.771, 7.743, 5.188], [7.476, 1.032, 5.829], [0.818, 2.919, 13.114], [8.667, 5.42, 8.242], [4.233, 4.638, 15.548], [1.908, 10.18, 10.904], [6.22, 3.097, 11.136], [5.131, 8.196, 5.975], [8.103, 3.911, 14.834], [7.151, 5.95, 8.122], [3.136, 3.356, 7.131], [4.689, 5.188, 14.047], [9.757, 3.975, 6.22], [9.086, 7.325, 11.852], [4.71, 3.02, 7.103], [3.932, 1.672, 10.983], [1.704, 4.315, 9.302], [0.182, 9.459, 6.182], [2.316, 7.725, 5.884], [6.136, 0.165, 7.851], [9.752, 8.157, 5.845], [8.655, 4.036, 7.408], [6.038, 0.501, 6.292], [4.236, 9.487, 11.698], [9.465, 2.635, 5.415], [1.571, 4.478, 10.924], [4.958, 1.707, 6.165], [1.26, 6.576, 5.465], [10.224, 6.617, 6.03], [4.785, 8.116, 10.957], [1.974, 1.745, 13.104], [5.321, 2.157, 10.133], [10.352, 9.588, 12.437], [5.891, 5.716, 7.133], [1.317, 1.88, 8.433], [0.708, 3.971, 6.937], [5.641, 10.092, 9.242], [6.743, 2.332, 12.491], [0.189, 0.71, 8.592], [9.818, 6.382, 7.601], [2.859, 7.009, 13.408], [0.458, 9.828, 7.758], [9.933, 0.17, 5.466], [5.139, 7.805, 14.528], [9.016, 1.282, 6.182], [0.506, 3.359, 11.578], [6.062, 6.858, 5.959], [10.181, 0.313, 10.057], [9.345, 1.273, 7.803], [4.539, 5.926, 8.025], [3.666, 7.568, 9.886], [2.402, 7.455, 7.494], [10.668, 8.182, 10.146], [9.585, 5.311, 5.292], [3.437, 0.073, 10.778], [3.026, 4.331, 11.532], [4.741, 8.423, 7.546], [5.154, 6.993, 12.031], [0.374, 9.617, 10.908], [5.104, 2.772, 8.648], [4.436, 6.804, 13.52], [5.697, 9.625, 5.469], [1.774, 3.389, 8.002], [0.824, 5.909, 11.212], [5.662, 4.224, 6.534], [3.483, 3.215, 15.303], [3.788, 7.325, 8.301], [6.002, 8.682, 9.974], [4.875, 4.1, 22.945], [8.375, 9.352, 22.964], [6.624, 1.435, 21.849], [8.375, 0.32, 21.571], [9.991, 0.392, 15.85], [8.468, 6.985, 17.881], [6.626, 8.058, 23.333], [4.876, 2.847, 21.36], [8.378, 8.102, 21.378], [8.356, 1.819, 17.549], [5.269, 4.557, 16.758], [6.622, 5.247, 23.378], [6.621, 0.001, 23.385], [3.07, 7.01, 19.746], [6.692, 1.7, 19.651], [3.039, 5.853, 18.087], [4.952, 8.345, 19.203], [6.682, 5.737, 17.893], [6.642, 6.924, 19.669], [4.875, 0.319, 21.563], [10.126, 5.698, 18.168], [1.378, 2.988, 19.286], [4.874, 9.354, 22.96], [1.374, 0.321, 21.564], [1.374, 4.101, 22.951], [8.33, 3.094, 19.146], [4.877, 8.099, 21.377], [6.61, 0.403, 17.873], [8.373, 4.099, 22.949], [10.368, 5.233, 16.039], [3.124, 0.004, 23.381], [8.324, 9.672, 17.699], [6.595, 9.527, 19.54], [3.253, 9.46, 19.078], [3.126, 6.69, 21.858], [10.121, 2.808, 23.324], [10.157, 1.696, 19.567], [1.453, 1.884, 17.527], [4.865, 2.856, 19.274], [1.365, 8.43, 19.255], [10.128, 8.06, 23.334], [8.35, 8.384, 19.316], [10.047, 4.2, 19.522], [9.377, 6.311, 14.058], [8.375, 5.575, 21.565], [10.124, 1.438, 21.853], [3.4, 4.224, 19.198], [10.126, 6.691, 21.859], [3.126, 5.248, 23.378], [1.336, 7.009, 17.78], [10.076, 9.479, 19.525], [10.191, 6.967, 19.771], [3.035, 1.718, 19.704], [3.126, 2.808, 23.316], [1.37, 2.848, 21.367], [10.126, 0.003, 23.385], [3.125, 1.437, 21.847], [8.374, 2.848, 21.364], [1.379, 4.456, 17.86], [10.124, 5.248, 23.379], [1.376, 5.572, 21.564], [4.849, 6.806, 17.836], [1.375, 8.098, 21.377], [10.012, 0.326, 17.905], [1.374, 9.355, 22.96], [6.625, 6.69, 21.857], [6.623, 2.806, 23.318], [2.996, 0.391, 17.538], [6.49, 4.17, 19.175], [7.276, 6.344, 15.814], [4.876, 5.573, 21.56], [3.125, 8.06, 23.331], [1.296, 6.353, 14.56], [4.805, 1.52, 17.767], [6.212, 0.795, 10.207], [1.234, 9.792, 17.734], [8.16, 8.821, 14.07], [2.911, 5.574, 15.972], [6.856, 0.334, 15.799], [0.372, 8.326, 14.471], [8.64, 5.371, 15.368], [5.339, 9.342, 17.366], [1.02, 0.044, 14.443], [3.679, 3.093, 13.082], [2.694, 0.168, 15.648], [1.465, 4.261, 13.837], [8.14, 1.806, 12.877], [1.392, 3.422, 15.944], [5.572, 2.238, 13.504], [9.468, 8.119, 13.406], [6.56, 8.688, 15.66], [8.415, 4.536, 17.545], [10.432, 2.347, 14.351], [8.376, 1.655, 15.158]]}, "run_times": ["melt and quench of 2 cells with the learned potential PET-MAD, 64 runs (166 atoms): 2,154 to 5,784 s each on 4 vCPUs (AMD EPYC, Intel Xeon).", "r²SCAN relaxation, 128 runs (166 atoms): 105 to 1,331 s each on 16 vCPUs (AMD EPYC, Intel Xeon).", "HSE06 single point, 4 runs (166 atoms): 448 to 877 s each on 16 vCPUs (AMD EPYC, Intel Xeon)."]}